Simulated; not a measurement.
{"formula": "Rb2BaThSe4", "space_group": "P2/m", "property": "relaxed structure and formation energy", "method": {"name": "r²SCAN+rVV10", "program": "our DFT code"}, "notes": ["A learned potential took the relaxation's first steps, and DFT finished it. No distortion of lower symmetry was looked for, except any that an order of spins or orbitals brings, so the crystal may be unstable against one.", "The values with spin–orbit coupling rest on a further run, with no atom moved. All the others leave it out. In our tests on ThN and ThTe, the coupling raised the formation energy by 0.01 eV per atom in our DFT code, but by 0.06 and 0.03 in VASP.", "The hull is built from a list of measured and predicted phases of these elements, in the same method. Most of those were relaxed by a learned potential and then loosely by DFT, which in a few left the potential's cell as it was.", "In our tests the cohesive energies of Th to Cm missed by up to 1 eV per atom.", "A label such as Rb1 counts that element's sites, in the structure's order.", "The formation energy is relative to bcc Rb, bcc Ba, fcc Th and trigonal Se.", "Our list of phases has no other structure of this formula, so none was compared.", "Thorium has no stable isotope, so this crystal is radioactive.", "The gap in r²SCAN+rVV10 is typically 20 to 30% too narrow, by our tests."], "values": {"formation_energy_eV_per_atom": -1.954, "energy_above_hull_meV_per_atom": 16, "cohesive_energy_eV_per_atom": 4.58, "band_gap_eV": 2.29, "gap_is_direct": true, "least_direct_gap_eV": 2.29, "density_g_per_cm3": 5.06, "volume_Å3_per_atom": 35.15, "magnetic_order": "none", "formation_energy_with_spin_orbit_eV_per_atom": -1.953, "band_gap_with_spin_orbit_eV": 2.22, "least_direct_gap_with_spin_orbit_eV": 2.22, "dimensions_of_bonding": 3, "is_polar": false, "nearest_neighbours_Å": {"Th–Se": 2.88, "Ba–Se": 3.22, "Rb–Se": 3.38}, "neighbours": {"Rb1": "6 Se (4 at 3.59 and 2 at 3.69 Å) [RbSe₆ octahedron, angles 78 to 102°]", "Rb2": "6 Se at 3.38 Å [RbSe₆ octahedron, angles 76 to 104°]", "Ba": "6 Se (4 at 3.22 and 2 at 3.25 Å) [BaSe₆ octahedron, angles 79 to 101°]", "Th": "6 Se (2 at 2.88 and 4 at 2.99 Å) [ThSe₆ octahedron, angles 83 to 97°]", "Se1": "1 Th at 2.88 Å, 2 Ba at 3.22 Å and 3 Rb (2 at 3.38 and 1 at 3.69 Å)", "Se2": "2 Th at 2.99 Å, 1 Ba at 3.25 Å and 3 Rb (1 at 3.38 and 2 at 3.59 Å)"}, "lowest_mixture_of_other_formulas": [{"formula": "Rb2ThSe3", "space_group": "C2/m", "share_of_atoms": 0.75, "formation_energy_eV_per_atom": -1.828, "structure_is_from": "Alexandria"}, {"formula": "BaSe", "space_group": "Fm-3m", "share_of_atoms": 0.25, "formation_energy_eV_per_atom": -2.395, "structure_is_from": "the Materials Project"}], "energy_above_that_mixture_meV_per_atom": 16}, "structure": {"cell": {"a": 7.958, "b": 4.493, "c": 8.274, "beta": 108.1}, "sites": [["Rb", "1a", 0, 0, 0], ["Rb", "1e", 0.5, 0.5, 0], ["Ba", "1f", 0, 0.5, 0.5], ["Th", "1g", 0.5, 0, 0.5], ["Se", "2m", 0.2697, 0, 0.7091], ["Se", "2n", 0.2892, 0.5, 0.2966]], "relaxed_in": "r²SCAN+rVV10", "before_relaxation": {"source": "a calculated one from the Alexandria database", "space_group": "P2/m", "cell": {"a": 8.044, "b": 4.542, "c": 8.417, "beta": 108.13}, "sites": [["Rb", "1a", 0, 0, 0], ["Rb", "1e", 0.5, 0.5, 0], ["Ba", "1f", 0, 0.5, 0.5], ["Th", "1g", 0.5, 0, 0.5], ["Se", "2m", 0.2712, 0, 0.7063], ["Se", "2n", 0.2917, 0.5, 0.2999]]}}, "notes_on_the_results": {"notes": ["Through its 6 Se, Ba shares edges with 2 Ba and 4 Th. Through its 6 Se, Th shares edges with 4 Ba and 2 Th. That count leaves out Rb.", "No moments survive from a start with parallel spins.", "The band gap is direct, at Γ."], "on_the_method": {"known_error": "On compounds with a large volume per atom in our tests, it missed measured formation enthalpies by 0.06 eV per atom and volumes by 1.7% on average. Its competing phases and elements may have used any of our builds. Put on one zero, their energies agreed within 0.13 meV per atom in nine of ten, but about one magnetic run in fifty ended in another state."}}, "run_times": {"relaxation_and_ground_state": ["The learned potential PET-MAD, first guess at the structure, which DFT may not use (8 atoms): 14 s on 4 vCPUs (AMD EPYC).", "Our DFT code, r²SCAN+rVV10 single point, 2 runs (8 atoms): 12 s (24 k-points) and 14 s (32 k-points, spin-polarised) on 4 vCPUs (Intel Xeon).", "Our DFT code, r²SCAN+rVV10 relaxation (8 atoms, 32 k-points, 6 steps): 46 s on 4 vCPUs (Intel Xeon).", "Our DFT code, r²SCAN+rVV10 relaxation (8 atoms, 140 k-points, 2 steps): 7 s on 16 vCPUs (Intel Xeon).", "Our DFT code, r²SCAN+rVV10 single point with band energies (8 atoms, 32 k-points, bands at 96 k-points): 7 s on 16 vCPUs (Intel Xeon).", "Our DFT code, r²SCAN+rVV10 single point with band energies (8 atoms, 32 k-points, bands at 21 k-points): 23 s on 4 vCPUs (Intel Xeon).", "Our DFT code, r²SCAN+rVV10+SOC single point with band energies (8 atoms, 24 k-points, bands at 12 k-points): 12 s on 16 vCPUs (Intel Xeon).", "Together these used 14 vCPU-minutes."]}}